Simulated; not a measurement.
{"formula": "CoSbAs", "space_group": "P2_1/c", "property": "elastic stiffness", "method": {"name": "r²SCAN, from the stresses under strains of about 1% with the atoms relaxed, at 0 K", "program": "dft", "known_error": "In our tests of r²SCAN on semiconductors and insulators without moments, the bulk modulus was typically 6% from the measured one (167 crystals), and the shear modulus 4%, mostly too high (57). The strained cells have tetrahedra with Blöchl's correction."}, "notes": ["The constants are the independent ones, in Voigt's notation, with x along a and y in the plane of a and b.", "The first three moduli are a polycrystal's, as Hill's means of Reuss's and Voigt's bounds, and they give the sound speeds and the Debye temperature. The hydrostatic bulk modulus is a single crystal's, in the limit of zero pressure. The minimum conductivity is Cahill's estimate of what vibrations alone would carry in the same solid fully disordered, at high temperature, and isn't the crystal's.", "An elastically stable crystal can still have unstable vibrations.", "The values leave out spin–orbit coupling."], "caution": "The crystal's structure or ground state is in some doubt; see the notes after the results.", "values": {"bulk_modulus_GPa": 124, "shear_modulus_GPa": 90.8, "young_modulus_GPa": 219, "poisson_ratio": 0.21, "elastically_stable": true, "elastic_constants_GPa": {"C11": 255, "C12": 52.6, "C13": 64.4, "C22": 289, "C23": 47.5, "C33": 248, "C44": 83.3, "C55": 75.2, "C66": 109, "C15": 14.3, "C25": -11.7, "C35": -33.2, "C46": -27.2}, "density_g_per_cm3": 8.05, "hydrostatic_bulk_modulus_GPa": 123, "bulk_modulus_bounds_GPa": [123, 125], "shear_modulus_bounds_GPa": [86.2, 95.4], "universal_anisotropy_index": 0.55, "bulk_over_shear_modulus": 1.36, "young_moduli_along_x_y_z_GPa": [225, 272, 211], "linear_compressibilities_along_x_y_z_per_TPa": [2.55, 2.54, 3.05], "longitudinal_sound_speed_km_per_s": 5.51, "transverse_sound_speed_km_per_s": 3.36, "mean_sound_speed_km_per_s": 3.71, "debye_temperature_K": 425, "minimum_lattice_thermal_conductivity_W_per_m_K": 1.0}, "structure": {"cell": {"a": 6.181, "b": 6.107, "c": 6.209, "beta": 115.89}, "sites": [["Co", "4e", 0.2122, 0.01, 0.207], ["Sb", "4e", 0.3471, 0.6322, 0.1348], ["As", "4e", 0.1482, 0.1418, 0.8326]], "relaxed_in": "r²SCAN", "starting_structure": "a calculated one, made by putting other elements into a structure from the Materials Project or the Crystallography Open Database and relaxing it with the learned potential PET-OMat"}, "ground_state": {"method": "r²SCAN", "program": "dft", "energy_above_hull_meV_per_atom": 0, "magnetic_order": "none"}, "notes_on_the_results": {"notes": ["The remaining notes are on the crystal's structure and ground state.", "In r²SCAN, a gap as narrow as this crystal's is often half the real one, or less."]}, "run_times": {"this_property": ["r²SCAN relaxation in a fixed cell for the elastic constants, 8 runs (12 atoms, 11×11×11 k-mesh): from 54 s to 1.7 min (both of those: 5 steps) on 16 vCPUs (AMD EPYC), summing to 10 min."]}}